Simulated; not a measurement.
{"formula": "Ra2Sr2Sb2O", "space_group": "I4/mmm", "property": "electric field gradients and quadrupole couplings", "method": {"name": "r²SCAN+rVV10", "program": "dft", "known_error": "In our tests on 74 crystals, 83 quadrupole couplings of various elements lay typically 10% from the measured ones, and within 25% four times in five, though small ones can be far off."}, "notes": ["The gradients are for atoms at rest. Vzz is the tensor's principal value of largest size. A coupling is the size of eQVzz/h, for the isotope's tabulated quadrupole moment Q (Stone, IAEA, INDC(NDS)-0833, 2021).", "Spin–orbit coupling is left out, which can move the gradients at and beside Sb. In our tests it moved some heavy elements' by next to nothing, and Bi's in Bi₂Se₃ by over half.", "We haven't compared a gradient at Ra with measurement, so the known error doesn't cover it.", "The remaining notes are on the crystal's structure and ground state.", "Nearly all the compounds of Ra from which the hull is built are copies of like elements' compounds, so a missing competing phase is likelier than usual.", "Without spin–orbit coupling, a narrow gap in r²SCAN+rVV10 of a compound of Sb, Te, Hg or Tl can be too wide as well as too narrow.", "With spin–orbit coupling a gap in r²SCAN+rVV10 is usually too narrow, so it needn't be nearer the real one than the gap without."], "structure": {"cell": {"a": 5.118, "c": 18.27}, "sites": [["Ra", "4e", 0, 0, 0.1677], ["Sr", "4c", 0, 0.5, 0], ["Sb", "4e", 0, 0, 0.3711], ["O", "2a", 0, 0, 0]], "relaxed_in": "r²SCAN+rVV10", "starting_structure": "a guess, made by putting other elements into another crystal's structure, with its cell estimated from like compounds, by learned potentials and a fit to DFT's volumes"}, "values": {"sites": {"Ra": {"Vzz_1e21_V_per_m2": 0.184, "asymmetry": 0.0}, "Sr": {"Vzz_1e21_V_per_m2": -8.84, "asymmetry": 0.01, "isotope": "87Sr", "quadrupole_coupling_size_MHz": 65.2, "highest_NQR_line_MHz": 10.9}, "Sb": {"Vzz_1e21_V_per_m2": 0.31, "asymmetry": 0.0, "Vzz_axis": "along c (towards a neighbouring Ra)", "isotope": "121Sb", "quadrupole_coupling_size_MHz": 4.07, "highest_NQR_line_MHz": 1.22}, "O": {"Vzz_1e21_V_per_m2": 2.01, "asymmetry": 0.0, "isotope": "17O", "quadrupole_coupling_size_MHz": 1.24, "highest_NQR_line_MHz": 0.373}}}, "ground_state": {"method": "r²SCAN+rVV10", "program": "dft", "energy_above_hull_meV_per_atom": 0, "magnetic_order": "none"}, "notes_on_the_results": {"notes": ["By Löwdin's projections, Sb's p orbital along the axis of Vzz holds 1.34 electrons, and the two across it 1.32 each on average. These counts move charge from anions to cations, so they compare only between sites with like neighbours, and to about 0.03 electron. In our tests an imbalance of under 0.2 electron followed the gradient poorly."]}, "run_times": {"this_property": ["r²SCAN+rVV10 single point with electric field gradients (7 atoms, 200 k-points): 39 s on 4 vCPUs (Intel Xeon).", "r²SCAN+rVV10 single point (7 atoms, 200 k-points): 39 s on 4 vCPUs (Intel Xeon).", "Together these used 5.2 vCPU-minutes."]}}